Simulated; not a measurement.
{"formula": "CePH", "space_group": "P6_3/mmc", "property": "effective masses", "method": {"name": "r²SCAN without spin–orbit coupling or phonons, as the bare bands' conductivity masses, averaged over each edge's carriers at 300 K", "program": "The DFT code and BoltzTraP2 26.3.1", "known_error": "We have no test on f bands, whose masses depend strongly on the functional."}, "notes": ["A carrier's mass is the harmonic mean over directions.", "The distance to the next band is the least at one k-point, among the states within 0.1 eV of the edge.", "The remaining notes are on the crystal's structure and ground state.", "r²SCAN leaves the 4f electron of trivalent Ce at the Fermi level, which can make an insulator a metal. A partly filled 4f shell has several states in r²SCAN, and a calculation can end in one that is up to 0.1 eV per atom above the lowest."], "caution": "Some of these results are doubtful; see the notes after them.", "structure": {"cell": {"a": 3.935, "c": 7.253}, "sites": [["Ce", "2c", "1/3", "2/3", 0.25], ["P", "2a", 0, 0, 0], ["H", "2d", "1/3", "2/3", 0.75]], "relaxed_in": "r²SCAN", "starting_structure": "a calculated one, made by putting other elements into a structure from the Materials Project or the Crystallography Open Database and relaxing it with the learned potential PET-OMat"}, "values": {"electron_mass_mₑ": 2.0, "electron_masses_by_direction_mₑ": {"in the ab plane": 5.7, "along c": 0.9}, "electron_density_of_states_mass_mₑ": 2.1, "effective_density_of_conduction_states_at_300_K_per_cm3": 7.5e+19, "conduction_bottom_at": "Γ", "distance_to_the_next_conduction_band_eV": 0.19, "hole_mass_mₑ": 1.0, "hole_masses_by_direction_mₑ": {"in the ab plane": 1.6, "along c": 0.63}, "hole_density_of_states_mass_mₑ": 0.96, "effective_density_of_valence_states_at_300_K_per_cm3": 2.3e+19, "valence_top_at": "Γ", "distance_to_the_next_valence_band_eV": 0.59}, "ground_state": {"method": "r²SCAN", "program": "dft", "energy_above_hull_meV_per_atom": 53, "magnetic_order": "none"}, "notes_on_the_results": {"notes": ["The conduction band may be cerium's 4f, which r²SCAN misplaces.", "The remaining notes are on the crystal's structure and ground state.", "At its size, the gap in r²SCAN is typically 20 to 40% too narrow, by our tests, and can be under half the real one.", "Its Ce comes out tetravalent, with no moment, which is doubtful in a compound without N, O, F or Cl: in our tests Ce was trivalent in all 30 such compounds that had a gap and a measured structure, though most of their formulas ask for that. So the real crystal, if it exists, may have moments on Ce, and then a narrower gap or none, whatever the method's usual error."]}, "run_times": {"this_property": ["r²SCAN single point with band energies, 5 runs (6 atoms, 320 k-points): from 8 s (bands at 64 k-points) to 17 s (bands at 320 k-points) on 4 vCPUs (Intel Xeon), summing to 64 s.", "BoltzTraP2, band interpolation and Boltzmann transport (6 atoms, 13 bands, 385 irreducible k-points): 14 s on 4 vCPUs (AMD EPYC).", "Together these used 5.2 vCPU-minutes."]}}